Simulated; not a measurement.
{"formula": "Ge2ON2", "space_group": "Cmc2_1", "property": "self-trapping of a carrier as a small polaron", "of": {"carrier": "electron"}, "method": {"name": "r²SCAN supercell at one k-point, searched from several distortions in PBEsol, with the carrier's self-interaction avoided by taking its energy from an orbital of the distorted, neutral cell and its forces from a run with a twentieth of it, and corrected for the cell's size", "program": "VASP 6.6.1, with our DFT code for the permittivities, and pydefect 0.10.1 for the correction", "known_error": "In 34 cases in oxides and halides, of which only three were free holes, it agreed with measurement on whether a carrier traps itself."}, "notes": ["A starting distortion around a single atom was calculated for Ge, and for no other element.", "The remaining notes are on the crystal's structure and ground state.", "The gap in r²SCAN is typically 20 to 30% too narrow, by our tests."], "caution": "The crystal's structure or ground state is in some doubt; see the notes after the results.", "structure": {"cell": {"a": 9.33, "b": 5.775, "c": 5.124}, "sites": [["Ge", "8b", 0.1751, 0.1542, 0], ["O", "4a", 0, 0.2404, 0.0817], ["N", "8b", 0.2083, 0.1283, 0.6508]], "relaxed_in": "r²SCAN", "starting_structure": "a measured one from the Crystallography Open Database"}, "values": {"trapping_energy_eV": 0.0}, "ground_state": {"method": "r²SCAN", "program": "our DFT code", "energy_above_hull_meV_per_atom": 4, "magnetic_order": "none"}, "notes_on_the_results": {"notes": ["The supercell has 60 atoms, and its images lie 9.8 Å apart. In that cell, at one mean-value k-point, away from Γ, VASP relaxed two starting distortions with PBEsol, in which none bound the electron, and then the likeliest that hadn't stayed localised with r²SCAN. In r²SCAN, at that k-point, the undistorted cell's lowest empty orbital is 46% on N, 39% on Ge and 16% on O, counting only what lies within spheres about the atoms, which would miss much of it if it is s-like.", "No self-trapped electron was found. Held on and around one Ge (one with 3 N and 1 O neighbours), it costs 0.9 eV more than a free one in PBEsol. From the likeliest other starting structure it spread too far to count as localised in both functionals, even when the forces that it exerts on the atoms were artificially increased. So the trapping energy is given as 0. A large polaron, wider than the cell, isn't ruled out.", "The remaining notes are on the crystal's structure and ground state.", "Only estimates put some other structures of this formula higher, so one may still be lower. They rest partly on a stored DFT result in VASP's r²SCAN, shifted by a fit to the scale of our DFT code's r²SCAN, and partly on structures that a learned potential relaxed, and DFT didn't."]}, "run_times": {"this_property": ["Our DFT code, r²SCAN single point (10 atoms, 72 k-points): 11 s on 4 vCPUs (AMD EPYC).", "Our DFT code, r²SCAN DFPT Γ-point phonons, permittivity and Born charges with their ground state (10 atoms, 72 k-points, further k-points of its own for the field's response): 11 s on 16 vCPUs (AMD EPYC).", "pydefect, finite-size charge corrections: 3 s on 4 vCPUs (Intel Xeon)."]}}